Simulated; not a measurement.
{"formula": "C9H20Br5N", "space_group": "I-4", "property": "infrared spectrum", "method": {"name": "r²SCAN+rVV10, from the harmonic vibrations at Γ and the Born charges, with the response to a field in r²SCAN", "program": "dft", "known_error": "In our tests of r²SCAN on 200 measured infrared and Raman lines of 41 crystals, half of the frequencies were within 1.6% and nine in ten within 7%, soft ones worst, but no intensity was compared with a measurement."}, "notes": ["By symmetry, the optical modes are 24A, seen in Raman spectra alone; and 26B + 26E, seen in both Raman and infrared spectra.", "Only a few kinds of bond are examined in naming a mode's motion, so it may also stretch others.", "The lines are at their harmonic, transverse frequencies. Stability away from Γ wasn't calculated. Intensities are areas, averaged over directions and for a mole of the formula as it's written. A relative one has the largest as 100, and is null where symmetry forbids the line. Brackets give the direction of the field that is absorbed. Only the main shares of the kinetic energy are given.", "Harmonic stretches of bonds to H lie several per cent above the real ones.", "The remaining notes are on the crystal's structure and ground state.", "In a crystal of molecules, the gap in r²SCAN+rVV10 was typically 35 to 45% narrower than by G₀W₀ in our tests."], "caution": "Some of these results are doubtful; see the notes after them.", "structure": {"cell": {"a": 8.029, "c": 12.366}, "sites": [["C", "2a", 0, 0, 0], ["C", "8g", 0.0174, 0.2208, 0.649], ["C", "8g", 0.109, 0.1116, 0.5689], ["H", "8g", 0.0306, 0.8021, 0.39], ["H", "8g", 0.0566, 0.8503, 0.7068], ["H", "8g", 0.0619, 0.6868, 0.6097], ["H", "8g", 0.1124, 0.2878, 0.6949], ["H", "8g", 0.1782, 0.1886, 0.5122], ["N", "2b", 0, 0, 0.5], ["Br", "2c", 0, 0.5, 0.25], ["Br", "8g", 0.0116, 0.8015, 0.0928]], "relaxed_in": "r²SCAN+rVV10", "starting_structure": "a measured one from the Crystallography Open Database"}, "values": {"infrared_active_lines": 52, "strongest_line_cm-1": 628, "its_intensity_km_per_mol": 182, "total_intensity_km_per_mol": 1386, "highest_polar_longitudinal_frequency_cm-1": 3138, "lines": [{"frequency_cm-1": 49, "symmetry": "A", "relative_intensity": null, "raman_active": true, "kinetic_energy": "C 53%, Br 28%, H 19%", "motion": "turns C₈H₂₀N groups"}, {"frequency_cm-1": 51, "symmetry": "E (⊥ c)", "relative_intensity": 1, "raman_active": true, "kinetic_energy": "Br 49%, C 36%"}, {"frequency_cm-1": 56, "symmetry": "B (∥ c)", "relative_intensity": 8, "raman_active": true, "kinetic_energy": "C 56%, Br 22%", "motion": "shifts C₈H₂₀N groups"}, {"frequency_cm-1": 68, "symmetry": "E (⊥ c)", "relative_intensity": 18, "raman_active": true, "kinetic_energy": "C 47%, Br 37%"}, {"frequency_cm-1": 75, "symmetry": "A", "relative_intensity": null, "raman_active": true, "kinetic_energy": "Br 72%, C 21%", "motion": "turns CBr₄ groups"}, {"frequency_cm-1": 76, "symmetry": "E (⊥ c)", "relative_intensity": 14, "raman_active": true, "kinetic_energy": "Br 46%, C 40%"}, {"frequency_cm-1": 89, "symmetry": "B (∥ c)", "relative_intensity": 30, "raman_active": true, "kinetic_energy": "Br 82%"}, {"frequency_cm-1": 91, "symmetry": "E (⊥ c)", "relative_intensity": 28, "raman_active": true, "kinetic_energy": "Br 90%"}, {"frequency_cm-1": 101, "symmetry": "B (∥ c)", "relative_intensity": 4, "raman_active": true, "kinetic_energy": "C 50%, H 31%, Br 19%", "motion": "bends C₈H₂₀N groups"}, {"frequency_cm-1": 120, "symmetry": "E (⊥ c)", "relative_intensity": 1, "raman_active": true, "kinetic_energy": "H 63%, C 34%", "motion": "bends C₈H₂₀N groups"}, {"frequency_cm-1": 131, "symmetry": "A", "relative_intensity": null, "raman_active": true, "kinetic_energy": "C 41%, Br 33%, H 25%", "motion": "bends C₈H₂₀N groups"}, {"frequency_cm-1": 143, "symmetry": "B (∥ c)", "relative_intensity": 0, "raman_active": true, "kinetic_energy": "Br 100%", "motion": "bends CBr₄ groups"}, {"frequency_cm-1": 147, "symmetry": "A", "relative_intensity": null, "raman_active": true, "kinetic_energy": "Br 67%, C 21%", "motion": "bends CBr₄ groups"}, {"frequency_cm-1": 180, "symmetry": "E (⊥ c)", "relative_intensity": 31, "raman_active": true, "kinetic_energy": "Br 98%", "motion": "bends CBr₄ groups"}, {"frequency_cm-1": 185, "symmetry": "B (∥ c)", "relative_intensity": 15, "raman_active": true, "kinetic_energy": "Br 99%", "motion": "bends CBr₄ groups"}, {"frequency_cm-1": 212, "symmetry": "B (∥ c)", "relative_intensity": 0, "raman_active": true, "kinetic_energy": "C 66%, H 34%", "motion": "bends C₈H₂₀N groups"}, {"frequency_cm-1": 243, "symmetry": "A", "relative_intensity": null, "raman_active": true, "kinetic_energy": "Br 95%", "motion": "stretches C–Br symmetrically"}, {"frequency_cm-1": 249, "symmetry": "B (∥ c)", "relative_intensity": 0, "raman_active": true, "kinetic_energy": "H 92%", "motion": "bends C₈H₂₀N groups"}, {"frequency_cm-1": 255, "symmetry": "A", "relative_intensity": null, "raman_active": true, "kinetic_energy": "H 87%", "motion": "bends C₈H₂₀N groups"}, {"frequency_cm-1": 268, "symmetry": "E (⊥ c)", "relative_intensity": 0, "raman_active": true, "kinetic_energy": "H 62%, C 34%", "motion": "bends C₈H₂₀N groups"}, {"frequency_cm-1": 325, "symmetry": "A", "relative_intensity": null, "raman_active": true, "kinetic_energy": "C 58%, H 42%", "motion": "bends C₈H₂₀N groups"}, {"frequency_cm-1": 354, "symmetry": "E (⊥ c)", "relative_intensity": 1, "raman_active": true, "kinetic_energy": "C 52%, H 45%", "motion": "bends C₈H₂₀N groups"}, {"frequency_cm-1": 392, "symmetry": "A", "relative_intensity": null, "raman_active": true, "kinetic_energy": "C 71%, H 29%", "motion": "bends C₈H₂₀N groups"}, {"frequency_cm-1": 394, "symmetry": "B (∥ c)", "relative_intensity": 0, "raman_active": true, "kinetic_energy": "C 59%, H 40%", "motion": "bends C₈H₂₀N groups"}, {"frequency_cm-1": 479, "symmetry": "E (⊥ c)", "relative_intensity": 5, "raman_active": true, "kinetic_energy": "C 60%, H 30%", "motion": "bends C₈H₂₀N groups"}, {"frequency_cm-1": 559, "symmetry": "B (∥ c)", "relative_intensity": 0, "raman_active": true, "kinetic_energy": "C 52%, H 36%", "motion": "bends C₈H₂₀N groups"}, {"frequency_cm-1": 628, "symmetry": "E (⊥ c)", "relative_intensity": 100, "raman_active": true, "kinetic_energy": "C 95%", "motion": "stretches C–Br antisymmetrically"}, {"frequency_cm-1": 632, "symmetry": "B (∥ c)", "relative_intensity": 40, "raman_active": true, "kinetic_energy": "C 95%", "motion": "stretches C–Br antisymmetrically"}, {"frequency_cm-1": 672, "symmetry": "A", "relative_intensity": null, "raman_active": true, "kinetic_energy": "C 69%, H 31%", "motion": "stretches C–N symmetrically"}, {"frequency_cm-1": 796, "symmetry": "E (⊥ c)", "relative_intensity": 17, "raman_active": true, "kinetic_energy": "H 82%, C 15%", "motion": "bends C₈H₂₀N groups"}, {"frequency_cm-1": 807, "symmetry": "B (∥ c)", "relative_intensity": 25, "raman_active": true, "kinetic_energy": "H 66%, C 22%", "motion": "bends C₈H₂₀N groups"}, {"frequency_cm-1": 827, "symmetry": "A", "relative_intensity": null, "raman_active": true, "kinetic_energy": "H 90%", "motion": "bends C₈H₂₀N groups"}, {"frequency_cm-1": 894, "symmetry": "E (⊥ c)", "relative_intensity": 2, "raman_active": true, "kinetic_energy": "H 54%, N 27%, C 19%", "motion": "bends C₈H₂₀N groups"}, {"frequency_cm-1": 895, "symmetry": "B (∥ c)", "relative_intensity": 0, "raman_active": true, "kinetic_energy": "H 48%, N 32%, C 21%"}, {"frequency_cm-1": 1007, "symmetry": "B (∥ c)", "relative_intensity": 31, "raman_active": true, "kinetic_energy": "H 49%, C 48%", "motion": "bends C₈H₂₀N groups"}, {"frequency_cm-1": 1025, "symmetry": "A", "relative_intensity": null, "raman_active": true, "kinetic_energy": "C 53%, H 47%"}, {"frequency_cm-1": 1037, "symmetry": "E (⊥ c)", "relative_intensity": 45, "raman_active": true, "kinetic_energy": "C 60%, H 31%"}, {"frequency_cm-1": 1083, "symmetry": "A", "relative_intensity": null, "raman_active": true, "kinetic_energy": "C 51%, H 49%", "motion": "bends C₈H₂₀N groups"}, {"frequency_cm-1": 1094, "symmetry": "E (⊥ c)", "relative_intensity": 6, "raman_active": true, "kinetic_energy": "H 54%, C 45%", "motion": "bends C₈H₂₀N groups"}, {"frequency_cm-1": 1140, "symmetry": "B (∥ c)", "relative_intensity": 2, "raman_active": true, "kinetic_energy": "C 60%, H 39%", "motion": "bends C₈H₂₀N groups"}, {"frequency_cm-1": 1167, "symmetry": "A", "relative_intensity": null, "raman_active": true, "kinetic_energy": "H 58%, C 42%", "motion": "bends C₈H₂₀N groups"}, {"frequency_cm-1": 1202, "symmetry": "E (⊥ c)", "relative_intensity": 37, "raman_active": true, "kinetic_energy": "H 43%, C 39%, N 18%", "motion": "bends C₈H₂₀N groups"}, {"frequency_cm-1": 1214, "symmetry": "B (∥ c)", "relative_intensity": 5, "raman_active": true, "kinetic_energy": "H 48%, C 39%", "motion": "bends C₈H₂₀N groups"}, {"frequency_cm-1": 1327, "symmetry": "A", "relative_intensity": null, "raman_active": true, "kinetic_energy": "H 93%", "motion": "bends C₈H₂₀N groups"}, {"frequency_cm-1": 1330, "symmetry": "E (⊥ c)", "relative_intensity": 11, "raman_active": true, "kinetic_energy": "H 88%", "motion": "bends C₈H₂₀N groups"}, {"frequency_cm-1": 1374, "symmetry": "B (∥ c)", "relative_intensity": 0, "raman_active": true, "kinetic_energy": "H 84%", "motion": "bends C₈H₂₀N groups"}, {"frequency_cm-1": 1387, "symmetry": "B (∥ c)", "relative_intensity": 3, "raman_active": true, "kinetic_energy": "H 80%", "motion": "bends C₈H₂₀N groups"}, {"frequency_cm-1": 1392, "symmetry": "E (⊥ c)", "relative_intensity": 2, "raman_active": true, "kinetic_energy": "H 80%, C 16%", "motion": "bends C₈H₂₀N groups"}, {"frequency_cm-1": 1407, "symmetry": "A", "relative_intensity": null, "raman_active": true, "kinetic_energy": "H 78%, C 22%", "motion": "bends C₈H₂₀N groups"}, {"frequency_cm-1": 1413, "symmetry": "B (∥ c)", "relative_intensity": 51, "raman_active": true, "kinetic_energy": "H 82%, C 17%", "motion": "bends C₈H₂₀N groups"}, {"frequency_cm-1": 1414, "symmetry": "A", "relative_intensity": null, "raman_active": true, "kinetic_energy": "H 81%, C 19%", "motion": "bends C₈H₂₀N groups"}, {"frequency_cm-1": 1423, "symmetry": "E (⊥ c)", "relative_intensity": 17, "raman_active": true, "kinetic_energy": "H 75%, C 18%", "motion": "bends C₈H₂₀N groups"}, {"frequency_cm-1": 1460, "symmetry": "A", "relative_intensity": null, "raman_active": true, "kinetic_energy": "H 95%", "motion": "bends C₈H₂₀N groups"}, {"frequency_cm-1": 1473, "symmetry": "E (⊥ c)", "relative_intensity": 9, "raman_active": true, "kinetic_energy": "H 96%", "motion": "bends C₈H₂₀N groups"}, {"frequency_cm-1": 1483, "symmetry": "E (⊥ c)", "relative_intensity": 56, "raman_active": true, "kinetic_energy": "H 95%", "motion": "bends C₈H₂₀N groups"}, {"frequency_cm-1": 1485, "symmetry": "B (∥ c)", "relative_intensity": 10, "raman_active": true, "kinetic_energy": "H 94%", "motion": "bends C₈H₂₀N groups"}, {"frequency_cm-1": 1490, "symmetry": "B (∥ c)", "relative_intensity": 0, "raman_active": true, "kinetic_energy": "H 96%", "motion": "bends C₈H₂₀N groups"}, {"frequency_cm-1": 1495, "symmetry": "B (∥ c)", "relative_intensity": 17, "raman_active": true, "kinetic_energy": "H 95%", "motion": "bends C₈H₂₀N groups"}, {"frequency_cm-1": 1500, "symmetry": "E (⊥ c)", "relative_intensity": 39, "raman_active": true, "kinetic_energy": "H 94%", "motion": "bends C₈H₂₀N groups"}, {"frequency_cm-1": 1502, "symmetry": "A", "relative_intensity": null, "raman_active": true, "kinetic_energy": "H 97%", "motion": "bends C₈H₂₀N groups"}, {"frequency_cm-1": 1512, "symmetry": "A", "relative_intensity": null, "raman_active": true, "kinetic_energy": "H 92%", "motion": "bends C₈H₂₀N groups"}, {"frequency_cm-1": 3029, "symmetry": "A", "relative_intensity": null, "raman_active": true, "kinetic_energy": "H 97%", "motion": "stretches C–H symmetrically"}, {"frequency_cm-1": 3030, "symmetry": "E (⊥ c)", "relative_intensity": 18, "raman_active": true, "kinetic_energy": "H 97%", "motion": "stretches C–H symmetrically"}, {"frequency_cm-1": 3031, "symmetry": "B (∥ c)", "relative_intensity": 0, "raman_active": true, "kinetic_energy": "H 97%", "motion": "stretches C–H symmetrically"}, {"frequency_cm-1": 3062, "symmetry": "B (∥ c)", "relative_intensity": 12, "raman_active": true, "kinetic_energy": "H 94%", "motion": "stretches C–H symmetrically"}, {"frequency_cm-1": 3065, "symmetry": "E (⊥ c)", "relative_intensity": 8, "raman_active": true, "kinetic_energy": "H 94%", "motion": "stretches C–H symmetrically"}, {"frequency_cm-1": 3067, "symmetry": "A", "relative_intensity": null, "raman_active": true, "kinetic_energy": "H 94%", "motion": "stretches C–H"}, {"frequency_cm-1": 3102, "symmetry": "A", "relative_intensity": null, "raman_active": true, "kinetic_energy": "H 91%", "motion": "stretches C–H antisymmetrically"}, {"frequency_cm-1": 3104, "symmetry": "E (⊥ c)", "relative_intensity": 25, "raman_active": true, "kinetic_energy": "H 91%", "motion": "stretches C–H antisymmetrically"}, {"frequency_cm-1": 3104, "symmetry": "B (∥ c)", "relative_intensity": 2, "raman_active": true, "kinetic_energy": "H 91%", "motion": "stretches C–H antisymmetrically"}, {"frequency_cm-1": 3106, "symmetry": "A", "relative_intensity": null, "raman_active": true, "kinetic_energy": "H 91%", "motion": "stretches C–H antisymmetrically"}, {"frequency_cm-1": 3109, "symmetry": "E (⊥ c)", "relative_intensity": 7, "raman_active": true, "kinetic_energy": "H 91%", "motion": "stretches C–H antisymmetrically"}, {"frequency_cm-1": 3111, "symmetry": "B (∥ c)", "relative_intensity": 4, "raman_active": true, "kinetic_energy": "H 91%", "motion": "stretches C–H antisymmetrically"}, {"frequency_cm-1": 3137, "symmetry": "E (⊥ c)", "relative_intensity": 2, "raman_active": true, "kinetic_energy": "H 91%", "motion": "stretches C–H antisymmetrically"}, {"frequency_cm-1": 3138, "symmetry": "B (∥ c)", "relative_intensity": 0, "raman_active": true, "kinetic_energy": "H 91%", "motion": "stretches C–H antisymmetrically"}, {"frequency_cm-1": 3139, "symmetry": "A", "relative_intensity": null, "raman_active": true, "kinetic_energy": "H 91%", "motion": "stretches C–H antisymmetrically"}]}, "ground_state": {"method": "r²SCAN+rVV10", "program": "dft", "energy_above_hull_meV_per_atom": 114, "magnetic_order": "none"}, "notes_on_the_results": {"notes": ["The Born charges, as means over directions and each element's atoms, are 0.24 for C, 0.04 for H, −0.61 for N and −0.48 for Br. A line's dipole needn't follow from the mean Born charges, since their principal values run from −0.21 to 1.13 for C and from −2.20 to 0.75 for Br.", "The lowest vibration at Γ, at 49 cm⁻¹, is too near zero to tell whether the crystal would distort."]}, "run_times": {"this_property": ["r²SCAN+rVV10 finite-difference Γ-point phonons with their ground state (35 atoms, 3×3×3 k-mesh): 5.5 min on 16 vCPUs (Intel Xeon).", "r²SCAN DFPT permittivity and Born charges with their ground state (35 atoms, 3×3×3 k-mesh, further k-points of its own for the field's response): 24 s on 16 vCPUs (Intel Xeon).", "Together these used 94 vCPU-minutes."]}}